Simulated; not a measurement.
{"formula": "CeRuAl", "space_group": "Pnma", "property": "Bader charges", "method": {"name": "r²SCAN, with Bader's analysis of the density", "program": "our DFT code", "known_error": "In our tests on over 100 crystals, our DFT code's and VASP's mean charges of an element differed by 0.01 e in the median, and by about 0.3 e at most, in perchlorates, where our DFT code's match a calculation with all the electrons."}, "notes": ["Sites are numbered by element in the order of the structure's list, and are given only where an element's atoms differ by 0.05 e or more.", "A Bader charge is not an oxidation state: in a salt it's usually smaller, and in an alloy it also counts how the atoms share the space.", "Our own script averages the atoms' charges, and gives any maximum of the density on a bond between two like atoms of a non-metal or metalloid to those atoms.", "Electrons between the atoms, as in an electride, count as an atom's unless the density has a maximum there.", "The remaining notes are on the crystal's structure and ground state.", "r²SCAN leaves the 4f electron of trivalent Ce at the Fermi level, which can make an insulator a metal. A partly filled 4f shell has several states in r²SCAN, and a calculation can end in one that is up to 0.1 eV per atom above the lowest."], "structure": {"cell": {"a": 7.457, "b": 4.014, "c": 15.554}, "sites": [["Ce", "4c", 0.0553, 0.25, 0.2177], ["Ce", "4c", 0.1744, 0.25, 0.4383], ["Ru", "4c", 0.2275, 0.25, 0.0696], ["Ru", "4c", 0.2716, 0.25, 0.828], ["Al", "4c", 0.1305, 0.25, 0.6537], ["Al", "4c", 0.4978, 0.25, 0.5619]], "relaxed_in": "r²SCAN", "starting_structure": "a calculated one from the Materials Project"}, "values": {"mean_charges_e": {"Ce": 1.19, "Ru": -2.33, "Al": 1.14}, "charges_of_unlike_sites_e": {"Ce1": 1.23, "Ce2": 1.15, "Ru1": -2.71, "Ru2": -1.94, "Al1": 0.96, "Al2": 1.32}, "mean_basin_volumes_Å3": {"Ce": 20.0, "Ru": 27.3, "Al": 10.9}}, "ground_state": {"method": "r²SCAN", "program": "our DFT code", "energy_above_hull_meV_per_atom": 43, "magnetic_order": "none"}, "notes_on_the_results": {"notes": ["The remaining notes are on the crystal's structure and ground state.", "The crystal lies 43 meV per atom above another structure of this formula, one built by analogy with a form of CePtAl, in space group Pnma too but with its atoms arranged differently."]}, "run_times": {"this_property": ["Our DFT code, r²SCAN single point with Bader charges (24 atoms, 216 k-points): 2.3 min on 16 vCPUs (AMD EPYC)."]}}